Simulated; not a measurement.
{"formula": "Sr6As3P", "space_group": "P2_1/c", "property": "dielectric response", "method": {"name": "r²SCAN perturbation theory for the field, and r²SCAN+rVV10 finite displacements for the vibrations, at 0 K", "program": "dft", "known_error": "In our tests against measurements, in r²SCAN, electronic permittivities of main-group and closed-shell compounds were typically 4% too high (65 crystals)."}, "notes": ["In our tests on crystals that have gaps under 1.5 eV and no Pb or Bi, the electronic permittivity was up to 40% off.", "The indices and the reflectance, at normal incidence, hold well below the gap and above the vibrations, and the polarisability is by Clausius and Mossotti's relation. A single permittivity is a mean over directions, and the single index and the reflectance follow from the mean electronic permittivity. The principal indices are listed lowest first, and the birefringence is their spread.", "Tensors have x along a and y in the plane of a and b, and a Born tensor is that of the atom at its site's listed position, with a row for each direction of the field. An element's sites are numbered in the structure's order.", "The listed frequencies are harmonic, at Γ and transverse, with each degenerate set given once, and a negative one is imaginary. Stability away from Γ wasn't calculated.", "The remaining notes are on the crystal's structure and ground state.", "The gap in r²SCAN+rVV10 is typically 20 to 30% too narrow, by our tests."], "caution": "Some of these results are doubtful; see the notes after them.", "structure": {"cell": {"a": 7.658, "b": 8.133, "c": 13.399, "beta": 124.91}, "sites": [["Sr", "4e", 0.1152, 0.1858, 0.4267], ["Sr", "4e", 0.2419, 0.6904, 0.425], ["Sr", "4e", 0.4006, 0.0782, 0.2527], ["As", "2a", 0, 0, 0], ["As", "4e", 0.2246, 0.0746, 0.7497], ["P", "2d", 0.5, 0, 0.5]], "relaxed_in": "r²SCAN+rVV10", "starting_structure": "a calculated one from the Alexandria database"}, "values": {"static_permittivity": null, "electronic_permittivity": 6.93, "ionic_permittivity": null, "refractive_index": 2.63, "principal_refractive_indices": [2.602, 2.644, 2.651], "birefringence": 0.048, "reflectance_below_the_gap": 0.202, "electronic_polarisability_Å3_per_formula_unit": 54.2, "static_permittivity_tensor": null, "electronic_permittivity_tensor": [[6.77, 0, -0.01], [0, 7.03, 0], [-0.01, 0, 6.99]], "born_charges_e": [{"site": "Sr1", "mean": 2.06, "tensor": [[2.02, 0, -0.33], [-0.07, 2.21, -0.11], [-0.39, 0, 1.94]]}, {"site": "Sr2", "mean": 2.07, "tensor": [[2.04, 0, 0.32], [0.06, 2.21, -0.12], [0.38, -0.02, 1.94]]}, {"site": "Sr3", "mean": 2.02, "tensor": [[1.96, -0.29, 0.03], [-0.35, 1.91, 0.01], [0.02, 0.02, 2.17]]}, {"site": "As1", "mean": -3.03, "tensor": [[-2.96, -0.08, 0.24], [0.21, -3.07, -0.16], [-0.19, -0.17, -3.07]]}, {"site": "As2", "mean": -3.03, "tensor": [[-3.0, -0.19, 0], [0.15, -3.19, -0.01], [0, -0.01, -2.91]]}, {"site": "P", "mean": -3.18, "tensor": [[-3.11, -0.09, -0.28], [0.2, -3.22, 0.21], [0.18, 0.22, -3.22]]}], "infrared_active_frequencies_cm-1": [-20, -15, 45, 64, 64, 70, 70, 76, 76, 81, 93, 100, 105, 105, 116, 119, 123, 130, 138, 150, 152, 160, 166, 174, 175, 186, 187, 213, 225, 244, 244, 266, 269], "permittivity_that_each_adds": null, "other_optical_frequencies_cm-1": [22, 31, 50, 66, 70, 72, 88, 89, 99, 110, 118, 120, 122, 126, 128, 130, 133, 136, 147, 156, 157, 160, 166, 174], "highest_polar_longitudinal_frequency_cm-1": 282}, "ground_state": {"method": "r²SCAN+rVV10", "program": "dft", "energy_above_hull_meV_per_atom": 50, "magnetic_order": "none"}, "notes_on_the_results": {"notes": ["The least direct gap is only 1.20 eV in r²SCAN+rVV10, whose gaps are usually too narrow, so the electronic permittivity and the figures that grow with it may be too large. In our tests r²SCAN's ε∞ was 7% above measurement in GaAs, but 29% in Cu₂O, whose band edge has d states.", "The static permittivity is too unsure to count as a result. A polar vibration, at 20i cm⁻¹, is too near zero to tell whether the crystal would distort, since for such a vibration a real frequency under 20 cm⁻¹ can't be told from an imaginary one. From the electrons and the real vibrations alone, the static permittivity would be 17.2 along b, and from 12.0 to 15.7 in the plane of a and c, with a mean of 15.0. That leaves out a polar vibration that came out imaginary or at zero, so a real crystal's value may be far higher for a field along that vibration's dipole.", "The lowest optical vibration's kinetic energy is 78% Sr and 21% As, and the highest one's 88% P and 12% Sr.", "By site, the lowest vibration's kinetic energy is 39% Sr1, 39% Sr2 and 19% As2.", "The structure's symmetry forbids piezoelectricity."]}, "run_times": {"this_property": ["r²SCAN+rVV10 finite-difference Γ-point phonons with their ground state, 2 runs (20 atoms): 9.2 min (36 k-points) and 33 min (140 k-points) on 16 vCPUs (Intel Xeon).", "r²SCAN DFPT permittivity and Born charges with their ground state (20 atoms, 36 k-points, further k-points of its own for the field's response): 5.6 min on 16 vCPUs (Intel Xeon).", "Together these used 13 vCPU-hours."]}}